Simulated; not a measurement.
{"molecule": "ZnH(iPr)", "what": "The cross section and rate for the ionisation of hydrido(isopropyl)zinc by electrons, with its polarisability, in the gas", "formula": "C3H8Zn", "ligands": {"iPr": "isopropyl"}, "about": "Each species is calculated as one molecule in vacuum, in its lowest form found. Molecules are chosen to fill series, and some have never been made.", "series": ["The ions of MH(iPr), in the gas", "The ions of Zn(iPr)X, in the gas", "The ions of ZnHX, in the gas", "The ions of ZnH₂₋ₙ(iPr)ₙ, in the gas"], "method": {"structure": "The lowest form found of the neutral, a singlet, from starts that the learned potential OrbMol-v2 proposed. It was relaxed in ωB97X-D3(BJ), in PySCF.", "cross_section": "The binary-encounter-Bethe (BEB) model of Kim and Rudd (Phys. Rev. A 50, 3954), a formula with no fitted constant, on the binding and kinetic energies of Hartree–Fock orbitals from PySCF 2.15.1. Those are in def2-TZVP. The level with the largest share (100%) of the orbital that ωB97X-D3(BJ)'s ion lacks is moved to ωB97M-V's vertical ionisation energy, as is any that lies above that, and the others keep Hartree–Fock's energies, which are often too deep. The rates depend strongly on those levels, so they're rougher than the peak. It's the total over all the ions that a collision gives, but leaves out excitation followed by autoionisation. Orbitals of like energies are listed together. Atoms beyond Ne have that basis uncontracted, and SBKJC core potentials, after Huo and Kim (Chem. Phys. Lett. 319, 576). Ionisation from those cores is left out.", "on_G₀W₀'s_levels": "The same sum, on ωB97X-D3(BJ)'s orbitals in that basis, with their binding energies from PySCF's G₀W₀ (density-fitted, by analytic continuation), and with no level moved. Each estimates a band of the photoelectron spectrum, without spin–orbit coupling, though beyond about 20 eV a real band often breaks up into satellites. Levels that DFT puts deeper than 40 eV only keep DFT's energies, and are marked so. A level's make-up is Löwdin's, in the free atoms' orbitals.", "dipole_and_polarisability": "ωB97M-V without its VV10 term, in PySCF, with all electrons in x2c-TZVPPall and diffuse functions. The polarisability is the electronic part alone, from the dipole in small static fields."}, "checks_against_measurements": ["On 13 measured peak cross sections of main-group molecules (etchants, CO2 and halides of Si, Ga, Ge and Sn), BEB on Hartree–Fock's levels is off by a mean of 1.54 Å² (20.6%), and it misses the limits that were set beforehand (20% in values, 50% in their differences, and 85% of those with the right sign). Its mean signed error is -9.8%, and its largest is 3.71 Å². Its differences between related molecules are 38% off, and 10 of the 11 that are clearly not zero have the right sign. On those 13, BEB on G₀W₀'s levels is off by 22.7%, and misses the limits too. On 7 more (alcohols, oxides of nitrogen and C2H2), which are too few to judge, the two are off by 12.5% and 20.6%, or 16.1% and 19.5% with a rough value for SiMe4.", "The rates, and the cross sections away from the peak, aren't checked.", "On 240 measured photoelectron bands up to 20 eV, of 50 small closed-shell molecules with no metal (matched in order), G₀W₀ is off by a mean of 0.24 eV (1.6%) and at most 1.0 eV, which passes the limit of 3% that was set beforehand. On 58 measured first bands of closed shells, many with heavy atoms, G₀W₀ is off by a mean of 0.15 eV (1.3%) and at most 0.5 eV, which passes the limit of 3% that was set beforehand. Radicals' aren't checked.", "On 16 measured polarisabilities (of hydrides, halides, three metallocenes and OsO4), ωB97M-V is off by a mean of 0.31 Å³ (3.6%), which passes the limit of 6% that was set beforehand, as do its trends. It had no case like this one, so this counts as unchecked."], "vertical_ionisation_energy_eV": {"ωB97M-V": 8.98, "PBE0-D3(BJ)": 8.79, "r²SCAN-D4": 8.7, "B2GP-PLYP-D3(BJ)": 8.95, "CCSD(T)": 9.04}, "Hartree–Fock_orbitals_[binding_eV,kinetic_eV,electrons]": [[9.4, 29.9, 2, "moved to the ionisation energy"], [12.0, 24.5, 2], [12.7, 31.2, 2], [12.7, 34.9, 2], [14.3, 27.2, 2], [14.8, 28.8, 2], [15.9, 26.4, 2], [16.3, 28.0, 2], [20.4, 140.0, 2], [21.4, 300.4, 8], [21.8, 175.1, 2], [25.0, 35.5, 2], [28.2, 35.2, 2], [105.9, 151.2, 6], [158.2, 79.3, 2], [304.9, 435.9, 6]], "BEB_cross_section_Å²": {"10 eV": 0.184, "12 eV": 0.551, "15 eV": 1.71, "20 eV": 4.24, "30 eV": 7.86, "50 eV": 10.9, "70 eV": 11.5, "100 eV": 11.2, "200 eV": 9.15, "500 eV": 5.63, "1000 eV": 3.53}, "its_peak": {"eV": 75, "Å²": 11.5}, "BEB_rate_coefficient_for_Maxwellian_electrons_m³_per_s": {"kT = 2 eV": {"value": 3.3e-16, "with_the_methods'_highest_and_lowest_ionisation_energies": [3.2e-16, 3.8e-16]}, "kT = 3 eV": {"value": 2.5e-15, "with_the_methods'_highest_and_lowest_ionisation_energies": [2.4e-15, 2.7e-15]}, "kT = 5 eV": {"value": 1.6e-14, "with_the_methods'_highest_and_lowest_ionisation_energies": [1.5e-14, 1.6e-14]}, "kT = 10 eV": {"value": 8e-14, "with_the_methods'_highest_and_lowest_ionisation_energies": [7.9e-14, 8.2e-14]}}, "on_G₀W₀'s_levels": {"G₀W₀_levels_[binding_eV,kinetic_eV,electrons,make-up]": [[9.1, 30.5, 2, "56% C 2p, 36% H 1s"], [11.7, 33.7, 2, "51% H 1s, 27% Zn 4s"], [12.0, 35.8, 4, "62% C 2p, 29% H 1s"], [13.6, 28.8, 2, "59% C 2p, 38% H 1s"], [14.0, 34.1, 2, "66% C 2p, 29% H 1s"], [14.9, 38.8, 2, "62% C 2p, 27% H 1s"], [15.2, 48.9, 2, "62% C 2p, 25% H 1s"], [16.8, 239.9, 2, "79% Zn 3d"], [16.9, 296.0, 8, "97% Zn 3d"], [19.0, 52.1, 2, "31% C 2s, 29% H 1s"], [22.2, 36.0, 2, "49% C 2s, 35% H 1s"], [24.5, 35.6, 2, "64% C 2s, 25% H 1s"], [90.3, 150.6, 6, "100% Zn 3p", "DFT's"], [137.6, 78.8, 2, "99% Zn 3s", "DFT's"], [279.1, 435.5, 6, "99% C 1s", "DFT's"]], "BEB_cross_section_Å²": {"10 eV": 0.148, "12 eV": 0.52, "15 eV": 1.88, "20 eV": 4.62, "30 eV": 8.55, "50 eV": 11.7, "70 eV": 12.5, "100 eV": 12.3, "200 eV": 10.1, "500 eV": 6.26, "1000 eV": 3.93}, "its_peak": {"eV": 76, "Å²": 12.5}, "BEB_rate_coefficient_for_Maxwellian_electrons_m³_per_s": {"kT = 2 eV": 3.4e-16, "kT = 3 eV": 2.6e-15, "kT = 5 eV": 1.7e-14, "kT = 10 eV": 8.7e-14}, "agreement": "Its first level, at 9.13 eV, is 2% above ωB97M-V's vertical ionisation energy. Its peak is 9% above that on Hartree–Fock's levels, and its rate at kT = 3 eV is 6% above theirs."}, "in_ωB97M-V": {"dipole_moment_D": 0.54, "mean_polarisability_Å³": 9.8}, "atoms_in_ωB97X-D3(BJ)_Å": "Zn 0.000 0.000 0.000; H -0.081 0.527 -1.451; C 0.555 0.422 2.823; C 0.107 -0.668 1.840; C 1.017 -1.899 1.953; H 0.584 0.039 3.851; H -0.114 1.288 2.816; H 1.562 0.784 2.590; H -0.908 -0.977 2.123; H 0.685 -2.722 1.312; H 2.049 -1.663 1.672; H 1.046 -2.276 2.983", "run_times": ["ωB97X-D3(BJ) relaxations of a neutral species, with its vibrations, and its single points in four functionals and with spin–orbit coupling, and its ions at that structure, its Hartree–Fock orbitals and its dipole in small fields, in PySCF (12 atoms): 492 s on 4 vCPUs (AMD EPYC).", "ωB97X-D3(BJ) single points of a neutral and its cation, with the neutral's Hartree–Fock orbitals and G0W0 levels, in PySCF (12 atoms): 76 s on 4 vCPUs (AMD EPYC)."]}